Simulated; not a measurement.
{"fragment": "CH3CNCH2", "formula": "C3H5N", "face": "NiSi(010)", "about": "Part of a network of reactions for the thermal atomic layer deposition of NiSi on itself. The slab was cut from the crystal at rev-vdW-DF2's lattice (a = 5.156, b = 3.364, c = 5.600 Å), and is 6.7 Å thick, with its lowest 40% of atoms held and Ni and Si outermost. In rev-vdW-DF2 its surface energy is 16% above that of the lowest face that was tried, (111), at chemical potentials midway between those of the film's equilibria with its two neighbouring solids. In rev-vdW-DF2's tests of this slab with Cl, CO and an adatom, a finer k-mesh than the energies' moved an energy of adsorption by up to 0.01 eV (0.9%), a wider cell (where the site was the same) by 0.05 eV (3.9%), and more held layers by 0.03 eV (2.3%), where the percentages are of those energies' mean size. Large adsorbates in the wide cell also shift the top atoms sideways, by up to 0.5 Å, which those tests don't cover. ", "method": "Plane-wave PAW DFT. rev-vdW-DF2 made the structures and vibrations, from starts that learned potentials proposed, and r²SCAN+rVV10, optB88-vdW and RPBE are single points on those structures. optB88-vdW is close kin to rev-vdW-DF2, so their agreement shows little, and RPBE has no dispersion, so it binds large fragments too weakly. A star marks what is adsorbed. Each fragment is alone in its cell on a clean face, where a film that grows is crowded and rough. Energies are electronic, with no zero-point energy unless they say so. The slab is Ni40Si40, with its lowest 32 atoms held, in a cell of 1.16 nm² by 22.5 Å, with a dipole correction. Its k-mesh is 2×2 shifted for structures and 3×3 shifted for energies, which are extrapolated from a Gaussian smearing of 0.2 eV. Each energy had a search for lower electronic states. rev-vdW-DF2's also tested for a magnet, and the other methods have spin only where it found one. Free molecules and solids were relaxed in rev-vdW-DF2 too, in cells and meshes of their own, and each method has one cutoff for them and the slab. Atoms count as bonded within 1.22 times the sum of their covalent radii plus 0.1 Å, and hollows of different stacking aren't told apart. Wavenumbers are with the slab held still, so by the reduced mass the stretch of a bond to one of its atoms is too low, by up to about half where that atom is much the lighter.", "search": "The learned potential PET-MAD relaxed 112 starts, which were made by docking it at random sites. It then tried 64 changes to the lowest. Another learned potential relaxed 144 more starts. DFT relaxed 2 of the proposed structures.", "known_errors": ["Against 9 binding energies of H, O and small molecules on Ru, Rh and Ir, derived from measurements, the mean absolute error was 0.33 eV (29% of the mean size) in rev-vdW-DF2, 0.49 (43%) in r²SCAN+rVV10, 0.33 (29%) in optB88-vdW and 0.29 (25%) in RPBE. In rev-vdW-DF2, all of them were too strong. RPBE's error is mostly that of NH₃ and two alkanes, which it binds too weakly or not at all. In rev-vdW-DF2, 7 differences between them of over 0.2 eV (0.61 on average) were 25% off, and 100% had the right sign. So rev-vdW-DF2 missed our pass mark (0.2 eV and 25%, with differences under 50% off and 85% right in sign). Trends between faces are barely tested. No measured case had a halogen, a precursor or a large ligand, or was on Mo or a compound.", "A random 75 early fragments were searched again, about three times as hard and from another seed. In rev-vdW-DF2 that found a state over 0.1 eV lower (3% of a mean formation energy) in 6 of them, by at most 0.8 eV. The larger ones among them had had about 50 to 65 starts on PET-MAD, where later ones have 112."], "formation_energy_eV": {"reaction": "3 CH4(g) + NH3(g) → CH3CNCH2* + 5 H2(g)", "rev-vdW-DF2": 2.32, "r²SCAN+rVV10": 2.53, "optB88-vdW": 2.29, "RPBE": 3.78, "range": "1.49 eV, 55% of their mean size (0.24 eV without RPBE)", "signs": "agree"}, "in_rev-vdW-DF2": {"bonded": "C to 1 Si; N to 1 Si; C to 1 Ni and 1 Si", "bonds_to_the_slab_Å": {"C1–Si(s)": [2.02], "N4–Si(s)": [1.82], "C5–Si(s)": [1.92], "C5–Ni(s)": [2.25]}, "own_bonds_Å": {"C1–H2": 1.1, "C1–H3": 1.1, "C1–N4": 1.46, "N4–C5": 1.37, "C5–C6": 1.51, "C6–H7": 1.1, "C6–H8": 1.1, "C6–H9": 1.1}, "bader_charge_e": -1.66, "bader_charges_e": {"C1": -0.23, "H2": 0.04, "H3": 0.04, "N4": -1.38, "C5": -0.21, "C6": 0.02, "H7": 0.02, "H8": 0.02, "H9": 0.02}, "work_function_eV": {"clean": 5.01, "with_it": 4.4}, "d_band_centre_of_the_bonded_atoms_when_clean_eV": -1.77, "largest_move_of_a_slab_atom_Å": 0.21, "poses_and_their_eV_above_it_on_the_structures_mesh": [["C to 1 Si; N to 1 Si; C to 1 Ni and 1 Si", 0.0], ["C to 1 Si (×2); N to 1 Si", 0.09]], "structure_Å": "C1 0.00 0.00 1.73; H2 0.75 0.01 2.53; H3 -0.93 0.48 2.09; N4 -0.28 -1.36 1.26; C5 0.55 -2.43 1.42; C6 1.30 -2.57 2.73; H7 0.58 -2.60 3.56; H8 2.00 -1.74 2.91; H9 1.89 -3.50 2.73; Si(s) 0.66 1.05 0.14; Si(s) -1.46 -1.33 -0.12; Si(s) 0.62 -3.80 0.08; Ni(s) 2.18 -2.15 -0.11"}, "run_times": ["a search for a fragment's poses with the learned potential PET-MAD (89 atoms): 630 s on 16 vCPUs (AMD EPYC).", "relaxations with a learned potential, and not DFT (89 atoms): 35 s on one shared H100.", "rev-vdW-DF2 relaxation of a slab, 3 runs (80 to 89 atoms): 40 to 143 s each on 16 vCPUs (AMD EPYC, Intel Xeon).", "rev-vdW-DF2 single point on a slab, with a search for lower electronic states, 4 runs (80 to 89 atoms): 25 to 404 s each on 16 vCPUs (AMD EPYC, Intel Xeon).", "r²SCAN+rVV10 single point on a slab, with a search for lower electronic states, 2 runs (80 to 89 atoms): 128 to 243 s each on 16 vCPUs (AMD EPYC, Intel Xeon).", "optB88-vdW single point on a slab, with a search for lower electronic states, 2 runs (80 to 89 atoms): 48 to 54 s each on 16 vCPUs (AMD EPYC, Intel Xeon).", "RPBE single point on a slab, with a search for lower electronic states, 2 runs (80 to 89 atoms): 28 to 30 s each on 16 vCPUs (AMD EPYC).", "rev-vdW-DF2 force constants of an adsorbate by finite differences in the DFT code, 2 runs (89 atoms): 406 to 963 s each on 16 vCPUs (AMD EPYC, Intel Xeon)."]}